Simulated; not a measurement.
{"material": "amorphous Al₇₉Sr₂₁ oxide", "nominal_atomic_percent": {"Al": 32.99, "O": 58.25, "Sr": 8.77}, "how_its_cells_were_made": "The learned potential PET-MAD-S 1.6 cooled 6 melts of about 102 atoms (starting temperature 3500 to 3700 K) at 77 to 82 K/ps, with its pressure corrected to DFT's, to 45% of their starting temperature, and then to 300 K in a few ps. VASP, in r²SCAN+rVV10 without spin, then relaxed each glass's atoms and volume at 0 K. Springs kept the hot anions from pairing. So fast a quench leaves more disorder than a real glass has, and the composition may really crystallise or unmix.", "cell": "Number 3 of 6. One cell's values scatter about the glass's.", "atoms_in_the_cell": {"Al": 34, "O": 60, "Sr": 9}, "structure": {"method": "A learned potential's quench, last relaxed in r²SCAN+rVV10 by our DFT code.", "cubic_cell_side_angstrom": 10.932, "positions_angstrom": {"Al": [[5.2, 7.16, 5.09], [5.69, 4.8, 2.94], [8.88, 1.19, 9.03], [4.25, 0.94, 5.93], [2.29, 1.37, 8.31], [3.75, 3.31, 4.03], [3.24, 9.31, 4.69], [5.5, 3.54, 6.49], [8.8, 3.09, 6.02], [3.89, 2.41, 0.45], [0.01, 5.61, 0.35], [6.54, 10.31, 9.49], [7.57, 7.15, 4.16], [6.83, 1.9, 3.51], [2.38, 1.08, 3.14], [0.53, 7.09, 8.77], [4.82, 7.89, 8.17], [6.38, 10.11, 4.9], [7.09, 0.99, 6.95], [9.13, 5.09, 9.01], [8.05, 0.9, 0.86], [8.03, 5.51, 6.56], [6.62, 6.25, 9.46], [2.89, 6.41, 3.51], [7.1, 3.37, 0.24], [10.43, 10.35, 2.8], [1.82, 3.77, 1.61], [1.98, 8.86, 1.89], [1.76, 9.7, 7.64], [0.35, 2.9, 9.79], [4.98, 2.01, 8.97], [3.36, 9.77, 9.85], [7.8, 6.37, 1.17], [2.46, 7.07, 6.37]], "O": [[5.21, 3.59, 8.19], [7.55, 10.51, 6.09], [3.98, 3.91, 5.67], [6.37, 0.18, 3.47], [6.82, 4.89, 1.56], [10.42, 3.01, 5.32], [7.15, 10.44, 0.33], [8.45, 10.4, 9.02], [7.49, 2.27, 1.85], [0.93, 2.67, 0.52], [4.62, 10.19, 5.43], [2.67, 10.01, 3.19], [6.52, 8.34, 4.95], [10.56, 1.37, 9.41], [4.32, 7.07, 6.59], [7.15, 4.1, 6.02], [0.38, 8.74, 8.15], [1.54, 0.38, 6.87], [10.36, 4.36, 10.05], [8.22, 2.07, 10.43], [7.96, 7.44, 2.56], [9.72, 6.75, 8.89], [7.25, 6.41, 7.8], [1.65, 6.23, 7.65], [9.94, 9.48, 4.19], [5.55, 2.59, 10.79], [8.21, 2.17, 4.53], [3.95, 5.07, 3.18], [0.62, 0.76, 3.21], [9.26, 4.48, 7.33], [7.59, 4.74, 9.95], [3.9, 1.26, 7.56], [1.47, 3.0, 8.42], [9.51, 0.31, 1.58], [1.15, 6.52, 10.32], [3.34, 1.2, 1.62], [2.87, 9.31, 0.51], [3.29, 4.03, 0.75], [3.35, 2.0, 9.78], [2.14, 3.04, 3.19], [8.72, 6.56, 5.32], [2.04, 10.73, 9.21], [5.49, 3.11, 3.42], [7.18, 7.28, 10.76], [6.22, 8.92, 8.36], [3.43, 1.51, 4.52], [4.87, 10.5, 10.11], [3.28, 8.74, 8.41], [3.97, 7.79, 4.04], [1.92, 7.24, 2.41], [5.84, 1.78, 5.96], [0.53, 4.9, 1.89], [6.19, 5.98, 4.2], [9.53, 6.4, 0.92], [2.18, 8.79, 5.99], [8.62, 1.8, 7.31], [1.94, 6.16, 4.95], [6.4, 0.97, 8.56], [4.92, 6.54, 9.28], [0.27, 9.23, 1.67]], "Sr": [[1.34, 4.07, 6.24], [9.14, 8.78, 10.91], [10.1, 2.77, 2.9], [5.03, 10.21, 1.56], [10.39, 0.48, 5.7], [0.93, 0.33, 0.29], [3.2, 4.91, 9.37], [10.57, 7.14, 3.33], [8.53, 8.55, 7.36]]}}, "density": {"method": "The volume that VASP's r²SCAN+rVV10 gave after the learned potential's quench.", "known_error": "It was 4% from the measured density (root mean square) in 45 oxide glasses and dense films.", "g_per_cm3": 3.39}, "thermal_conductivity": {"method": "Calculated by the harmonic theory of Allen and Feldman, in r²SCAN+rVV10 without spin, by our plane-wave PAW DFT code. That relaxed the cell's atoms again at its volume, to 0.003 eV/Å, and found its force constants by perturbation theory, at 500 eV and Γ. They were interpolated to 4×4×4 wavevectors, with the long-ranged forces of the Born charges. A mode's diffusivity sums its couplings to the others by the heat flux, and we gave that sum's delta function a Gaussian's standard deviation of 1.3 meV, which is four spacings of the lower half of the modes. The modes have Bose–Einstein statistics, and the structure is frozen at every temperature. Anharmonicity, the long free paths of sound waves, any electrons' heat and a film's interfaces are left out.", "known_error": "It usually reads low, and it failed its check on films. For about 55 bulk oxide glasses at room temperature, it gave a median 0.8 of the measured value, and 0.65 to 1.1 for eight in ten. About a quarter of those were measured as diffusivities, which we multiplied by our own heat capacities. For 19 oxide and nitride films the median was 0.8 too, but that range was 0.5 to 1.6, and it predicted the changes between one laboratory's films no better than assuming none. In–Zn and In–Ga–Zn oxides read 0.45 to 0.75, and no oxide of Hf or Zr could be checked. Other temperatures are nearly unchecked, and the cold values can be much lower still, as Si₃N₄'s was at 100 K.", "at_300_k_w_per_m_k": 1.01, "along_x_y_and_z_at_300_k_w_per_m_k": [0.966, 0.971, 1.1], "by_temperature_w_per_m_k": {"100 K": 0.443, "150 K": 0.658, "200 K": 0.815, "250 K": 0.929, "300 K": 1.01, "400 K": 1.12, "500 K": 1.18, "600 K": 1.22}}, "dielectric_response": {"method": "Perturbation theory in r²SCAN+rVV10 by our DFT code, on a shifted 2×2×2 mesh, with the ions' part from the harmonic modes at Γ. One soft mode can dominate that part in a cell.", "known_error": "These weren't themselves checked against measurements. In 356 oxide cells both constants were a median 2% above those of a method in VASP, whose static constant erred by about 25% against measured oxides. That one was 1.6 to 1.8 times too high for five of nine films with much La or Zr, and only 0.4 to 0.6 of the four highest measured constants, those of Nb₂O₅, SrTa₂O₆, LaLuO₃ and a bismuth borate.", "electronic_dielectric_constant": 2.8, "static_dielectric_constant": 8.82, "mean_born_charges_e": {"Al": 2.62, "O": -1.85, "Sr": 2.42}}, "run_times": ["r²SCAN+rVV10 relaxation, perturbation theory with a field and Allen–Feldman sums in our DFT code (103 atoms): 527 s on 16 vCPUs (AMD EPYC)."]}